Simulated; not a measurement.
{"formula": "Nb21S8", "space_group": "I4/m", "property": "core-level shift in X-ray photoemission", "of": {"line": "Nb 3d", "reference": "niobium, in space group 229"}, "method": {"name": "r²SCAN without spin–orbit coupling, with a core electron lifted to the Fermi level on one atom in a supercell of 87 atoms, and the valence electrons relaxed (ΔSCF). Our own script subtracts the reference crystal's result", "program": "VASP 6.6.1", "known_error": "In our tests on 43 lines of metals it missed the measured shifts by 0.3 eV on average, and Pd's and Pt's in intermetallics were about 0.6 too high."}, "notes": ["The sites of Nb are numbered as the structure lists them, and a value without a site is the mean over its atoms.", "A positive shift is a higher binding energy than the reference's. The initial-state part is from the level's depth in the ground state, and the screening part is positive where the hole is screened less well than in the reference. Satellites, vibrations and surfaces are left out.", "The level's depth is from the crystal's own cell, and the screening part from two runs of the supercell with the same settings, with the hole and without. There the hole's atom is a species of its own, and the others may have softer PAW files.", "The reference was calculated at its measured structure."], "values": {"binding_energy_from_the_fermi_level_eV": 203.14, "binding_energy_shift_eV": 0.84, "initial_state_part_eV": 0.89, "screening_part_eV": -0.05, "binding_energy_from_the_fermi_level_by_site_eV": {"Nb1": 203.36, "Nb2": 203.22, "Nb3": 202.73, "Nb4": 202.9, "Nb5": 203.36, "Nb6": 203.42}, "binding_energy_shift_by_site_eV": {"Nb1": 1.06, "Nb2": 0.92, "Nb3": 0.43, "Nb4": 0.6, "Nb5": 1.06, "Nb6": 1.12}, "initial_state_part_by_site_eV": {"Nb1": 1.03, "Nb2": 1.01, "Nb3": 0.37, "Nb4": 0.58, "Nb5": 1.17, "Nb6": 1.27}, "screening_part_by_site_eV": {"Nb1": 0.03, "Nb2": -0.09, "Nb3": 0.06, "Nb4": 0.02, "Nb5": -0.11, "Nb6": -0.15}, "counted_from": "the Fermi level", "reference_counted_from": "the Fermi level"}, "structure": {"cell": {"a": 16.84, "c": 3.369}, "sites": [["Nb", "2a", 0, 0, 0], ["Nb", "8h", 0.0198, 0.2775, 0], ["Nb", "8h", 0.0816, 0.5497, 0], ["Nb", "8h", 0.1852, 0.3838, 0], ["Nb", "8h", 0.1909, 0.8015, 0], ["Nb", "8h", 0.3656, 0.4516, 0], ["S", "8h", 0.0643, 0.1371, 0], ["S", "8h", 0.2129, 0.6356, 0]], "relaxed_in": "r²SCAN", "starting_structure": "a calculated one from the Materials Project"}, "ground_state": {"method": "r²SCAN", "program": "our DFT code", "energy_above_hull_meV_per_atom": 7, "magnetic_order": "none"}, "run_times": {"this_property": ["VASP, r²SCAN ground state with its core levels, 2 runs: 19 s (1 atom, 23×23×23 k-mesh) and 22 min (29 atoms, 270 k-points) on 16 vCPUs (AMD EPYC).", "VASP, r²SCAN ΔSCF core-level binding energy from a ground state and a core-hole run, 7 runs: from 7.2 min (27 atoms, 4×4×4 k-mesh) to 99 min (87 atoms, 3×3×3 k-mesh) on 16 vCPUs (AMD EPYC), summing to 6.0 h.", "Together these used 101 vCPU-hours.", "Its runs, timed or not, include those on its reference."]}}